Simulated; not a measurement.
{"formula": "La4Ag2GaAl", "space_group": "R-3m", "property": "Bader charges", "method": {"name": "r²SCAN, with Bader's analysis of the density", "program": "our DFT code", "known_error": "In our tests on over 100 crystals, our DFT code's and VASP's mean charges of an element differed by 0.01 e in the median, and by about 0.3 e at most, in perchlorates, where our DFT code's match a calculation with all the electrons."}, "notes": ["A Bader charge is not an oxidation state: in a salt it's usually smaller, and in an alloy it also counts how the atoms share the space.", "Our own script averages the atoms' charges, and gives any maximum of the density on a bond between two like atoms of a non-metal or metalloid to those atoms.", "Electrons between the atoms, as in an electride, count as an atom's unless the density has a maximum there."], "caution": "The crystal's structure or ground state is in some doubt; see the notes after the results.", "structure": {"cell": {"a": 5.404, "c": 26.48}, "sites": [["La", "6c", 0, 0, 0.1221], ["La", "6c", 0, 0, 0.3725], ["Ag", "6c", 0, 0, 0.2438], ["Ga", "3a", 0, 0, 0], ["Al", "3b", 0, 0, 0.5]], "relaxed_in": "r²SCAN", "starting_structure": "a calculated one from the Alexandria database"}, "values": {"mean_charges_e": {"La": 1.25, "Ag": -1.09, "Ga": -1.57, "Al": -1.26}, "mean_basin_volumes_Å3": {"La": 25.3, "Ag": 29.1, "Ga": 32.0, "Al": 31.8}}, "ground_state": {"method": "r²SCAN", "program": "our DFT code", "energy_above_hull_meV_per_atom": 39, "magnetic_order": "ferromagnetic", "kind_of_order_is_decided_in_this_method": false}, "notes_on_the_results": {"notes": ["The remaining notes are on the crystal's structure and ground state.", "The magnetic order is undecided, since the lowest states are too close to rank with confidence. DFT often gives a metal weak moments that the real one lacks, so this one's may not be real."]}, "run_times": {"this_property": ["Our DFT code, r²SCAN single point with Bader charges (8 atoms, 500 k-points, spin-polarised): 31 s on 16 vCPUs (AMD EPYC)."]}}